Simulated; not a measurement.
{"material": "amorphous Hf₆₆Al₃₄ oxide", "family": "amorphous high-κ oxides", "design": {"base": "Hf", "second": "Al", "second_percent": 34, "third": null, "third_percent": 0, "fourth": null, "fourth_percent": 0, "nitrogen": 0}, "nominal_atomic_percent": {"Al": 12.01, "Hf": 23.32, "O": 64.66}, "method": "The learned potential PET-MAD-S 1.6 cooled 6 melts of about 100 atoms (starting temperature 3900 to 4500 K) at 86 to 99 K/ps, with its pressure corrected to DFT's, to 45% of their starting temperature, and then to 300 K in a few ps. r²SCAN+rVV10 then relaxed each glass's atoms and volume at 0 K. Springs kept the hot anions from pairing. So fast a quench leaves more disorder than a real glass has, and the composition may really crystallise or unmix. VASP then calculated the cells in r²SCAN+rVV10 at one k-point, without spin. A cell counts as relaxed if no force is over 0.15 eV/Å. A learned potential proposes how the ions follow a strain or a field, and directions in which it slides are pinned. That can leave one cell's modulus a fifth too high. The moduli are Voigt's averages, an upper bound. Neighbours are counted within 1.32 times the cation's usual distance to its three nearest anions, and their means are over the cations. The mean bond length averages each kind of bond's median. The formation energy is from the elements' crystals and molecules, whose runs had their own cutoff and k-meshes, with no correction. The electrons' responses are plain r²SCAN's. The spectrum is of independent electrons on a finer mesh, with the empty bands raised by HSE06's shift. Tauc's line is fitted where α is 30,000 to 200,000 per cm, and no gap is given where it ends well below the cells' lowest transitions. The index is at 633 nm, from ε∞ in a finite field, with that spectrum's dispersion.", "check_against_measurements": {"summary": "Against measurements on dense films and bulk glasses of oxides and oxynitrides, this method's mean error, and its root-mean-square error in a change, were: density 1% low and 5% (45 cases); Young's modulus 18% low and 21% (29 cases); index 1% high and 3% (34 cases); dielectric constant κ 3% low and 37% (76 cases); Tauc gap 13% low and 23% (31 cases, and 1 with no value). Over amorphous materials of all sorts, they were 1% high and 2% for 50 bond lengths, and 1% high and 13% for 53 coordination numbers. No formation energy or thermal conductivity was compared.", "properties": {"density": {"bar": "met", "least_change_taken_as_resolved": "12%"}, "Young's modulus": {"bar": "missed, with an error in a change of 21% (23% among films), against a bar of 11% and 64% for predicting no change", "least_change_taken_as_resolved": "26%"}, "refractive index": {"bar": "missed, with an error in a change of 4.1% among films, against a bar of 3.5% and 19% for predicting no change", "least_change_taken_as_resolved": "7%"}, "dielectric constant κ": {"bar": "missed, with an error in a change of 37% (45% among films), against a bar of 15% and 90% for predicting no change", "least_change_taken_as_resolved": "57%"}, "Tauc gap": {"bar": "missed, with an error in a change of 23%, against a bar of 9% and 39% for predicting no change", "least_change_taken_as_resolved": "26%"}, "mean bond length": {"bar": "missed, with an error in a change of 2.7% among films, against a bar of 2% and 22% for predicting no change", "least_change_taken_as_resolved": "4%"}, "mean coordination number": {"bar": "missed, with an error in a change of 13% (15% among films), against a bar of 10% and 69% for predicting no change", "least_change_taken_as_resolved": "17%"}}}, "density_g_per_cm3": {"mean": 7.755, "standard_error": 0.075, "cells": 6}, "youngs_modulus_gpa": {"mean": 154.758, "standard_error": 7.584, "cells": 6}, "refractive_index": {"mean": 1.982, "standard_error": 0.009, "cells": 4}, "static_dielectric_constant": {"mean": 16.361, "standard_error": 0.606, "cells": 4}, "tauc_gap_ev": {"mean": 5.648, "standard_error": 0.037, "cells": 4}, "mean_coordination": {"mean": 5.839, "standard_error": 0.066, "cells": 6}, "mean_bond_length_angstrom": {"mean": 2.026, "standard_error": 0.004, "cells": 6}, "formation_energy_ev_per_atom": {"mean": -3.563, "standard_error": 0.008, "cells": 6}, "reuss_lower_bound_on_youngs_modulus_gpa": 143.289, "neighbours": {"Al": {"O": {"number": 4.667, "median_distance_angstrom": 1.812}}, "Hf": {"O": {"number": 6.446, "median_distance_angstrom": 2.107}}, "O": {"Al": {"number": 0.87, "median_distance_angstrom": 1.812}, "Hf": {"number": 2.321, "median_distance_angstrom": 2.107}}}, "spectrum": {"note": "Near and below the gap it includes the defect states that so fast a quench leaves.", "photon_energy_ev": [4.6, 5.1, 5.6, 6.1, 6.6, 7.1, 7.6, 8.1, 8.6], "epsilon_2": [0.0, 0.0, 0.018, 0.263, 0.999, 2.246, 3.439, 4.192, 4.502]}, "notes_on_the_results": {"remarks": ["HSE06's highest filled and lowest empty levels at Γ, which may be a defect's, lie 5.51, 5.37, 5.57, 5.51 eV apart in the cells. It puts the six levels on each side of the gap 1.13 eV further apart, on average, than r²SCAN does.", "Tauc's line is fitted to the cells' mean r²SCAN spectrum of independent electrons, raised by that much, where α is 30,000 to 200,000 cm⁻¹. α first reaches 10,000 cm⁻¹ at 5.85 eV and 100,000 cm⁻¹ at 6.50 eV.", "The cells' own indices are 1.969, 1.975, 2.009, 1.973, and those cells' mean density is 7.785 g/cm³."]}, "run_times": ["melt and quench on the learned potential PET-MAD-S 1.6 (with VASP's single points, to correct its pressure), 4 runs (99 to 102 atoms): 4,451 to 7,224 s each on 4 vCPUs (AMD EPYC).", "r²SCAN+rVV10 relaxation in VASP, 6 runs (99 to 102 atoms): 255 to 1,175 s each on 16 vCPUs (AMD EPYC, Intel Xeon).", "r²SCAN response to a field in VASP, 4 runs (99 to 102 atoms): 770 to 1,406 s each on 16 vCPUs (AMD EPYC, Intel Xeon).", "r²SCAN+rVV10 force constants in VASP, 4 runs (99 to 102 atoms): 452 to 2,033 s each on 16 vCPUs (AMD EPYC, Intel Xeon).", "r²SCAN+rVV10 elastic constants in VASP, 6 runs (99 to 102 atoms): 794 to 1,374 s each on 16 vCPUs (AMD EPYC, Intel Xeon).", "HSE06 levels in VASP, 4 runs (99 to 102 atoms): 138 to 208 s each on 16 vCPUs (AMD EPYC, Intel Xeon).", "r²SCAN optical spectrum in VASP, 4 runs (99 to 102 atoms): 294 to 769 s each on 16 vCPUs (AMD EPYC).", "melt and quench on the learned potential PET-MAD-S 1.6, 2 runs (99 atoms): 3,518 to 3,731 s each on 4 vCPUs (Intel Xeon)."]}